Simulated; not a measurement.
{"formula": "LaPS", "space_group": "Pnma", "property": "orbital make-up of the electronic states", "method": {"name": "r²SCAN, with Löwdin's projections of the states", "program": "our DFT code", "known_error": "In our tests on 61 crystals, our DFT code and VASP agreed within 0.05 eV on a centre and 1 point on a share nine times in ten, but another choice of orbitals often changes a share by 10 to 60% of itself, and typically moves a centre by 0.1 eV, or by 0.3 for an early metal's d and 0.7 for a metal's p."}, "notes": ["Our DFT code projects the states on free atoms' orbitals, made orthogonal by Löwdin's method, and our own script averages over energy, so counts and shares are approximate.", "A shell's centre is the mean energy of the middle 80% of its filled states, over all its element's atoms, and its marks are the means around their 10% and 90% points. Its count includes its share of the bonds, so a formally empty shell has one too.", "Energies are from the valence-band top, and states are counted down to −12 eV, or −17 for La 5d, P 3p and S 3p. A shell may have gaps between its marks, so its centre is a mean and needn't be a level. Weight in a distant band can pull a mark far out, and the centre too.", "The shares of the highest filled and the lowest empty state are means over any states that are degenerate with them. Those within 0.3 eV can differ, since a flatter band nearby can outweigh that state.", "The rest of the states lies in shells that aren't named, such as most elements' outer s, or in no orbital, as between the atoms. Most metals' empty p shells aren't projected on, so their neighbours' counts and shares take in part of that weight.", "The d shell of La is wide enough to take in part of the neighbours' states, so its weight in the filled states can be too high.", "The f shell of La is empty in the free atom, so its count is mixed in from other states, and its weight in the filled states depends much on the projection.", "r²SCAN puts the empty f levels of La too low, so their share of the lowest empty states can be too high."], "caution": "The crystal's structure or ground state is in some doubt; see the notes after the results.", "values": {"filled_shells": {"La 5d": {"electrons_per_atom": 1.9, "centre_eV": null, "lower_mark_eV": null, "upper_mark_eV": -1.0}, "La 4f": {"electrons_per_atom": 0.2, "centre_eV": -1.99, "lower_mark_eV": -4.1, "upper_mark_eV": -0.5}, "P 3p": {"electrons_per_atom": 3.5, "centre_eV": null, "lower_mark_eV": null, "upper_mark_eV": -0.9}, "S 3p": {"electrons_per_atom": 4.7, "centre_eV": -2.68, "lower_mark_eV": -3.9, "upper_mark_eV": -1.6}}, "shares_within_0.3_eV_of_the_valence_band_top_percent": {"P 3p": 55, "La 5d": 29, "S 3p": 6, "La 4f": 6, "the rest": 3}, "shares_within_0.3_eV_of_the_conduction_band_bottom_percent": {"La 5d": 83, "La 4f": 6, "P 3p": 2, "S 3p": 1, "the rest": 8}, "shares_of_the_highest_filled_state_percent": {"P 3p": 57, "La 5d": 33, "La 4f": 6, "S 3p": 2, "the rest": 2}, "shares_of_the_lowest_empty_state_percent": {"La 5d": 87, "La 4f": 4, "P 3p": 1, "the rest": 8}}, "structure": {"cell": {"a": 5.737, "b": 5.636, "c": 17.341}, "sites": [["La", "4c", 0.0162, 0.25, 0.1374], ["La", "4c", 0.4831, 0.25, 0.8503], ["P", "8d", 0.1878, 0.0498, 0.503], ["S", "4c", 0.0143, 0.25, 0.311], ["S", "4c", 0.4877, 0.25, 0.6801]], "relaxed_in": "r²SCAN", "starting_structure": "a calculated one from the Materials Project"}, "ground_state": {"method": "r²SCAN", "program": "our DFT code", "energy_above_hull_meV_per_atom": 0, "magnetic_order": "none"}, "notes_on_the_results": {"notes": ["Part of La 5d lies far down, among the s bands, which pull its lower mark down to −11.5 eV, and can pull its centre too, which comes out at −3.69 eV, so neither is given as a value.", "Part of P 3p lies far down, among the s bands, which pull its lower mark down to −8.5 eV, and can pull its centre too, which comes out at −3.27 eV, so neither is given as a value.", "The remaining notes are on the crystal's structure and ground state.", "Learned potentials relaxed some other structures of this formula and put them higher, and DFT didn't calculate them, so one may still be lower.", "In r²SCAN, a gap as narrow as this crystal's is often half the real one, or less."]}, "run_times": {"this_property": ["Our DFT code, r²SCAN single point with density of states (24 atoms, 75 k-points, 400-point k-mesh for the density of states): 1.9 min on 16 vCPUs (AMD EPYC)."]}}